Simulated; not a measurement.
{"formula": "Li3V5O10", "space_group": "P-1", "property": "relaxed structure and formation energy", "method": {"name": "r²SCAN+U (U = 1 eV on V)", "program": "dft", "known_error": "On oxides and halides with a U in our tests, it missed measured formation enthalpies by 0.03 eV per atom and volumes by 1% on average. Its competing phases and elements may have used any of our builds. Put on one zero, their energies agreed within 0.13 meV per atom in nine of ten, but about one magnetic run in fifty ended in another state."}, "notes": ["A learned potential took the relaxation's first steps, and DFT finished it. No distortion of lower symmetry was looked for, except any that an order of spins or orbitals brings, so the crystal may be unstable against one.", "The hull is built from a list of measured and predicted phases of these elements, in the same method. Most of those were relaxed by a learned potential and then loosely by DFT, which in a few left the potential's cell as it was.", "The energies of the metals with a U, and of O₂, F₂ and Cl₂, each have a shift that is fitted to measured formation enthalpies.", "A label such as Li1 counts that element's sites, in the structure's order.", "The formation energy is relative to bcc Li, V's fitted energy and O₂'s fitted energy.", "Its gap is called direct or indirect in the zone of the magnetic cell, which is twice as large as the crystal's primitive cell and folds its bands.", "In our tests on oxides, the gap in r²SCAN with a U missed measured ones by 0.5 eV on average, and was about as often too wide as too narrow.", "r²SCAN+U can choose the wrong magnetic order, or give one to a crystal that really has none."], "caution": "Some of these results are doubtful; see the notes after them.", "values": {"formation_energy_eV_per_atom": -2.452, "energy_above_hull_meV_per_atom": 57, "band_gap_eV": 1.02, "gap_is_direct": false, "least_direct_gap_eV": 1.06, "density_g_per_cm3": 3.99, "volume_Å3_per_atom": 10.07, "magnetic_order": "antiferromagnetic", "kind_of_order_is_decided_in_this_method": true, "net_moment_μB_per_formula_unit": 0.0, "dimensions_of_bonding": 3, "is_polar": false, "nearest_neighbours_Å": {"V–O": 1.75, "Li–O": 1.93}, "neighbours": {"Li1": "6 O (2 at 1.93, 2 at 2.06 and 2 at 2.46 Å) [LiO₆ octahedron, uneven bonds, angles 76 to 104°]", "Li2": "6 O (5 at 2.05 to 2.15 and 1 at 2.63 Å) [LiO₆ octahedron, uneven bonds, angles 74 to 103°]", "V1 and V3": "6 O at 1.94 to 2.09 Å [VO₆ octahedron, angles 81 to 107°]", "V2": "6 O at 1.75 to 2.15 Å [VO₆ octahedron, uneven bonds, angles 78 to 106°]", "O1": "2 V at 1.75 and 2.07 Å and 3 Li (1 at 1.93, 1 at 2.09 and 1 at 2.63 Å)", "O2": "2 V at 1.85 and 1.97 Å and 3 Li (1 at 2.05, 1 at 2.06 and 1 at 2.07 Å)", "O3": "4 V at 1.95 to 2.15 Å", "O4": "4 V (1 at 2.02, 1 at 2.05 and 2 at 2.09 Å) and 1 Li at 2.15 Å", "O5": "3 V (1 at 1.94, 1 at 2.00 and 1 at 2.02 Å) and 2 Li at 2.07 and 2.46 Å"}, "shortest_distances_of_other_pairs_Å": {"Li–V": 2.74, "Li–Li": 2.78, "V–V": 2.88}, "lowest_mixture_of_other_formulas": [{"formula": "V2O3", "space_group": "C2/c", "share_of_atoms": 0.556, "formation_energy_eV_per_atom": -2.517, "structure_is_from": "the Materials Project"}, {"formula": "Li3VO4", "space_group": "Pmn2_1", "share_of_atoms": 0.444, "formation_energy_eV_per_atom": -2.5, "structure_is_from": "the Materials Project"}], "energy_above_that_mixture_meV_per_atom": 57}, "structure": {"cell": {"a": 5.047, "b": 5.075, "c": 7.776, "alpha": 74.41, "beta": 73.25, "gamma": 76.88}, "sites": [["Li", "1a", 0, 0, 0], ["Li", "2i", 0.4746, 0.6912, 0.1135], ["V", "1h", 0.5, 0.5, 0.5], ["V", "2i", 0.0219, 0.3796, 0.1865], ["V", "2i", 0.0427, 0.194, 0.5964], ["O", "2i", 0.1884, 0.0419, 0.172], ["O", "2i", 0.2115, 0.6073, 0.9809], ["O", "2i", 0.2188, 0.8251, 0.5555], ["O", "2i", 0.2259, 0.4584, 0.3559], ["O", "2i", 0.2598, 0.3003, 0.7291]], "relaxed_in": "r²SCAN+U (U = 1 eV on V)", "before_relaxation": {"source": "a calculated one from the Materials Project", "space_group": "P-1", "cell": {"a": 5.14, "b": 5.185, "c": 7.874, "alpha": 74.29, "beta": 73.68, "gamma": 76.88}, "sites": [["Li", "1a", 0, 0, 0], ["Li", "2i", 0.4788, 0.6994, 0.1068], ["V", "1h", 0.5, 0.5, 0.5], ["V", "2i", 0.02, 0.3809, 0.1881], ["V", "2i", 0.0394, 0.1921, 0.599], ["O", "2i", 0.1918, 0.0428, 0.1704], ["O", "2i", 0.2109, 0.6072, 0.9812], ["O", "2i", 0.2143, 0.8211, 0.5599], ["O", "2i", 0.226, 0.4563, 0.359], ["O", "2i", 0.257, 0.3038, 0.7306]]}}, "notes_on_the_results": {"notes": ["Through its 6 O, Li1 shares edges with 4 Li and 6 V, and corners with 2 Li (Li–O–Li 158°) and 2 V. Through its 6 O, Li2 shares edges with 4 Li and 5 V, and corners with 1 Li (Li–O–Li 158°) and 5 V. Through its 6 O, V1 shares edges with 2 Li and 6 V, and corners with 2 Li and 4 V (V–O–V 163 to 169°). Through its 6 O, V2 shares edges with 5 Li and 5 V, and corners with 2 Li and 1 V (V–O–V 169°). Through its 6 O, V3 shares edges with 2 Li and 7 V, and corners with 3 Li and 1 V (V–O–V 163°).", "No other structure of this formula was found to lie lower.", "Occupations of the d shells' natural orbitals, out of 1 for each spin, with U = 1 eV on V: V1, majority 0.97, 0.95, 0.28, 0.21, 0.17 and minority 0.24, 0.19, 0.11, 0.09, 0.08; V2, majority 0.99, 0.37, 0.30, 0.27, 0.24 and minority 0.31, 0.28, 0.20, 0.18, 0.11; V3, majority 0.97, 0.96, 0.29, 0.22, 0.16 and minority 0.24, 0.20, 0.11, 0.09, 0.08.", "The electrons with a U may settle in several states, and this is the lowest that a search found in this cell."]}, "run_times": {"relaxation_and_ground_state": ["The learned potential PET-OMat, first guess at the structure, which DFT may not use (18 atoms): 9 s on 4 vCPUs (AMD EPYC).", "r²SCAN+U single point, 3 runs (18 atoms): from 19 s (75 k-points, light settings) to 68 s (60 k-points, spin-polarised) on 4 vCPUs, summing to 1.9 min.", "r²SCAN+U single point, 47 runs (spin-polarised): from 6 s (18 atoms, 75 k-points, light settings) to 55 s (36 atoms, 144 k-points) on 16 vCPUs, summing to 13 min.", "r²SCAN+U single point, 3 runs (spin-polarised): from 3 s (36 atoms, 40 k-points, light settings) to 5 s (36 atoms, 144 k-points) on one H100 GPU, summing to 12 s.", "r²SCAN+U search for the lowest filling of the orbitals, 2 runs (spin-polarised, light settings): 52 s (36 atoms, 8 k-points) and 69 s (18 atoms, 18 k-points) on 4 vCPUs (Intel Xeon 6975P-C).", "r²SCAN+U relaxation, 5 runs (spin-polarised): from 22 s (18 atoms, 120 k-points, 8 steps) to 33 s (36 atoms, 36 k-points, 7 steps) on 16 vCPUs (AMD EPYC), summing to 2.3 min.", "r²SCAN+U relaxation (36 atoms, 36 k-points, spin-polarised, 8 steps): 6 s on one H100 GPU.", "r²SCAN+U relaxation (18 atoms, 60 k-points, spin-polarised, 7 steps): 38 s on 4 vCPUs (AMD EPYC 9R45).", "r²SCAN+U single point with band energies (36 atoms, 144 k-points, bands at 114 k-points, spin-polarised): 55 s on 16 vCPUs (AMD EPYC).", "r²SCAN+U single point with band energies (36 atoms, 144 k-points, bands at 45 k-points, spin-polarised): 5 s on one H100 GPU.", "Together these used 4.7 vCPU-hours and 22 s of an H100."]}}